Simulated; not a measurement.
{"formula": "Rb6CeCl8", "space_group": "Fm-3m", "property": "magnetic ground state among collinear orders", "method": {"name": "r²SCAN+U (U = 1 eV on Ce)", "program": "dft", "known_error": "On oxides and halides of Ce and uranium we have tested it on only two measured magnets, which are too few to give its error."}, "notes": ["The moments are spins alone, and a site's is that within a sphere whose radius is about 0.4 of its atom's shortest bond.", "The polarisation is averaged over about 0.1 eV."], "caution": "Some of these results are doubtful; see the notes after them.", "structure": {"cell": {"a": 13.31}, "sites": [["Rb", "24d", 0, 0.25, 0.25], ["Ce", "4a", 0, 0, 0], ["Cl", "8c", 0.25, 0.25, 0.25], ["Cl", "24e", 0.2175, 0, 0]], "relaxed_in": "r²SCAN+U (U = 1 eV on Ce)", "starting_structure": "a calculated one from the Alexandria database"}, "values": {"magnetic_order": "ferromagnetic", "kind_of_order_is_decided_in_this_method": false, "net_moment_μB_per_formula_unit": 1.69, "magnetisation_T": 0.033, "site_moments_μB": {"Ce": 1.53}, "spin_polarisation_at_fermi_level_percent": 81, "list_of_orders": [{"order": "parallel spins", "energy_meV_per_magnetic_atom": 0}, {"order": "spins opposed in half of the Ce–Ce pairs at 9.41 Å", "energy_meV_per_magnetic_atom": 0.3}, {"order": "spins opposed in 2/3 of the Ce–Ce pairs at 9.41 Å", "energy_meV_per_magnetic_atom": 0.6}, {"order": "no moments", "energy_meV_per_magnetic_atom": 1057}]}, "ground_state": {"method": "r²SCAN+U", "program": "dft", "energy_above_hull_meV_per_atom": 48}, "notes_on_the_results": {"notes": ["By their coarse meshes of k-points, the list's energies can be several meV off.", "The lowest calculated mixture of competing phases rests on the fitted energy of Ce, with which that metal's compounds are usually off by 0.1 eV for each of its atoms, and seldom by over 0.3. Alloys and other metal-rich compounds of Ce are left out in r²SCAN+U, and one of them might lower the mixture.", "The magnetic order is undecided, since the lowest states are too close to rank with confidence. One of them has opposed spins and no net moment, and the values are for another. The spins lie 9.4 Å or more apart and hardly couple, so they would be paramagnetic at all but the lowest temperatures.", "This is the lowest state found from six collinear starts. The list's distances and energies, per Ce, are from rougher runs with fewer k-points, on the structure relaxed from parallel spins. With the two compared states relaxed and with the full k-points, the best other state lies 0.5 meV per Ce higher.", "The electrons with a U may settle in several states, and this is the lowest that a search found in this cell. The orbitals with a U have less symmetry than the starting structure, and the atoms were free to follow. The moment on Ce is the spin alone, without the orbital moment, which opposes the spin and is usually larger. A run that starts from free atoms' orbitals, with high parallel spins, ends instead in another metallic state. That lies 12 meV per atom above the lowest state that a search of the orbitals finds, with both on a starting guess that a learned potential had relaxed and DFT hadn't.", "The ground state's Fermi level lies about 0.8 eV above a gap of about 5.2 eV, with 2 electrons between them for every 15 atoms.", "The crystal comes out as a metal with its U, which suits insulators: a U favours moments, and an order of charges or orbitals that would open a gap can be missed."]}}